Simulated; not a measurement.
{"formula": "Ca5Bi3F", "space_group": "I4/mcm", "property": "point defect", "of": {"defect": "O on F's site"}, "method": {"name": "DD-RSH-CAM supercell at one k-point, with the atoms held where r²SCAN+rVV10 left them after a search in PBEsol, and corrected for its size", "program": "VASP 6.6.1, with our DFT code for the band gap and the permittivities, and pydefect 0.10.1 for the correction", "known_error": "Four deep acceptors' levels were 0.4 to 1.2 eV deeper than measured."}, "notes": ["Charges from +1 to −1 were calculated, in a supercell of 72 atoms whose images lie 12.2 Å apart. There, at one mean-value k-point, away from Γ, VASP relaxed eight defect structures with PBEsol, and then, with r²SCAN+rVV10, the best at each charge that the defect held. A relaxation stops, often at its first step in the second functional, once it is predicted to gain under 4 meV more in the first or 8 meV in the second, and that gain is counted. One that runs out of steps may have up to 50 meV left. The size correction (after Kumagai and Oba) uses a static permittivity of 18 to 25 by axis, from our DFT code's perturbation theory with r²SCAN. That functional gives this crystal a direct gap of only 0.48 eV, so the permittivity is a rough one, from a coarse k-mesh that avoids the points of high symmetry.", "VASP then ran DD-RSH-CAM on two of the defect's structures and on the perfect cell, with the atoms held. Those are the states that were stable in r²SCAN or might become so, and the hybrid hasn't tested any other charge. The valence-band top is the perfect cell's highest level, moved by r²SCAN's step from its k-point to the true top, and the gap of 0.4 eV is DD-RSH-CAM's by our DFT code. Spin–orbit coupling is left out, and may narrow that gap by up to about 1 eV. DD-RSH-CAM's share of exact exchange falls from 100% at short range to 9% at long range, which is the inverse of the crystal's electronic permittivity, and is half way between at 0.4 Å.", "Only the nearest neighbours are listed, so longer bonds may be left out.", "A shallow level's depth isn't the hybrid's own, since the model takes its mass and permittivity from the study in r²SCAN. In our tests on seven alkali halides, DD-RSH-CAM's gap was within 0.45 eV of the measured one in five, and 0.8 and 1.3 eV too wide in the two fluorides. So this gap may be too wide, and levels may lie nearer one edge or both than is given.", "The remaining notes are on the crystal's structure and ground state.", "Without spin–orbit coupling, the gap in r²SCAN+rVV10 of a compound of Pb, Bi or Po can be far wider than the real one, as it is in PbTe and Bi₂Te₃.", "With spin–orbit coupling a gap in r²SCAN+rVV10 is usually too narrow, so it needn't be nearer the real one than the gap without."], "caution": "Some of these results are doubtful; see the notes after them.", "values": {"host_band_gap_eV": 0.42, "stable_charges": [0, -1], "transition_levels": [{"charges": "0/-1", "above_valence_band_eV": 0.0, "below_conduction_band_eV": 0.42, "kind": "shallow acceptor"}]}, "structure": {"cell": {"a": 8.601, "c": 13.937}, "sites": [["Ca", "4c", 0, 0, 0], ["Ca", "16l", 0.1466, 0.6466, 0.1421], ["Bi", "4a", 0, 0, 0.25], ["Bi", "8h", 0.3429, 0.8429, 0], ["F", "4b", 0, 0.5, 0.25]], "relaxed_in": "r²SCAN+rVV10", "starting_structure": "a guess, made by putting other elements into another crystal's structure, and relaxing or resizing it with learned potentials"}, "ground_state": {"method": "r²SCAN+rVV10", "program": "our DFT code", "energy_above_hull_meV_per_atom": 0, "magnetic_order": "none"}, "notes_on_the_results": {"notes": ["Those differ slightly, which adds to the error of any difference between the runs, and can by itself fail a check.", "As the Fermi level rises through the gap, the defect's charge goes from 0 to −1. (0/−1) is shallow: no deeper state of its hole was found, and a hydrogen-like model with a calculated band mass of 0.29 free-electron masses binds it by under 0.01 eV. No positive state was found to be stable in the gap.", "Counting from the valence-band top, the study from r²SCAN+rVV10's energies, in HSE06's gap of 0.4 eV, has (0/−1) shallow, under 0.01 eV from the valence-band top by a hydrogen-like model.", "At a charge of −1, it has 4 Ca at 2.21 Å, where F had 4 Ca at 2.33 Å.", "In DD-RSH-CAM some of the charge is in a band at a charge of 0, so that state is left out.", "These further numbers aren't settled. A state at a charge of 0 isn't counted, since some of the charge is in a band. If it is counted, then by DD-RSH-CAM's own states, at 0 and −1, (0/−1) lies 0.12 eV inside the valence band. The energy of so spread a hole depends on the cell. At its one k-point, the perfect crystal's highest filled level lies 0.35 eV below the valence-band top, and the hole gains up to 0.13 eV by exchange with itself."]}, "run_times": {"this_property": ["Our DFT code, r²SCAN DFPT permittivity and Born charges with their ground state (18 atoms, 75 k-points, further k-points of its own for the field's response): 96 s on 16 vCPUs (AMD EPYC).", "Our DFT code, RPA@r²SCAN dielectric matrix at one q-point with its ground state (18 atoms, 1 k-point, 2,151 empty bands, 100 eV screening cutoff): 68 s on 16 vCPUs (AMD EPYC).", "Our DFT code, DD-RSH-CAM single point (18 atoms, 32 k-points): 3.2 min on 16 vCPUs (AMD EPYC).", "Our DFT code, DD-RSH-CAM's screened stand-in single point with band energies (18 atoms, 32 k-points, bands at 1 k-point): 2.9 min on 16 vCPUs (AMD EPYC).", "Our DFT code, r²SCAN single point, 2 runs (18 atoms): 12 s (16 k-points) and 19 s (75 k-points) on 4 vCPUs (AMD EPYC).", "Our DFT code, r²SCAN single point with band energies (18 atoms, 75 k-points, bands at 49 k-points): 19 s on 16 vCPUs (AMD EPYC).", "Our DFT code, r²SCAN single point with band energies (18 atoms, 75 k-points, bands at 3 k-points): 18 s on 4 vCPUs (AMD EPYC).", "Our DFT code, HSE06 single point with band energies (18 atoms, 32 k-points, bands at 1 k-point): 2.6 min on 16 vCPUs (AMD EPYC).", "Our DFT code, r²SCAN single point with band energies (18 atoms, 75 k-points, bands at 4 k-points): 16 s on 4 vCPUs (AMD EPYC).", "Our DFT code, r²SCAN DFPT permittivity and Born charges with their ground state (18 atoms, 16 k-points): 2.9 min on 16 vCPUs (AMD EPYC).", "Our DFT code, r²SCAN DFPT Γ-point phonons with their ground state (18 atoms, 16 k-points): 18 min on 16 vCPUs (AMD EPYC).", "pydefect, finite-size charge corrections, 9 runs: 2 to 3 s each on 4 vCPUs (AMD EPYC), summing to 21 s.", "Its runs, timed or not, include those on the perfect crystal, and the semilocal search for the defect's structures."]}}